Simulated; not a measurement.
{"formula": "Ag5InSn2", "space_group": "I4/mmm", "property": "band gap", "method": {"name": "HSE06, without phonons or spin–orbit coupling", "program": "dft", "known_error": "In our tests HSE06 closed several narrow gaps, of up to 0.3 eV, and an optical one of 0.75 eV. A zero can also be false where the real crystal has a lower symmetry."}, "notes": ["The remaining notes are on the crystal's structure and ground state.", "r²SCAN puts grey tin, the reference for Sn, about 0.1 eV per atom too far below white tin, the metal (against the real difference in Mehl et al., arXiv:2010.07168). So a metal's formation energy can be about 0.1 eV too high for each Sn atom, as our fit to measured intermetallics also finds, with a wide scatter. That changes its energy above the hull only where elemental Sn is a competing phase."], "structure": {"cell": {"a": 6.091, "c": 8.57}, "sites": [["Ag", "2a", 0, 0, 0], ["Ag", "8f", 0.25, 0.25, 0.25], ["In", "2b", 0, 0, 0.5], ["Sn", "4c", 0, 0.5, 0]], "relaxed_in": "r²SCAN", "starting_structure": "a calculated one from the Alexandria database"}, "values": {"band_gap_eV": 0.0, "band_gap_with_spin_orbit_eV": null}, "ground_state": {"method": "r²SCAN", "program": "dft", "energy_above_hull_meV_per_atom": 99, "band_gap_eV": 0.0, "band_gap_with_spin_orbit_eV": 0.0, "magnetic_order": "none"}, "notes_on_the_results": {"notes": ["HSE06 with spin–orbit coupling wasn't run, since so plain a metal would have no gap with it either."]}, "run_times": {"this_property": ["HSE06 single point with band energies (8 atoms, 5×5×5 k-mesh, bands at 6 k-points): 22 s on 16 vCPUs (AMD EPYC)."]}}